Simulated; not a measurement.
{"step": "NO* → N* + O*", "face": "hexagonal MoSi₂(10-11)", "about": "Part of a network of reactions for the thermal atomic layer deposition of MoSi2 on itself. The slab was cut from the crystal at rev-vdW-DF2's lattice (a = 4.612, c = 6.600 Å), and is 6.8 Å thick, with its lowest 45% of atoms held and Si outermost. In rev-vdW-DF2 it had the lowest surface energy, by only 0.7%, of 24 endings of 6 low-index faces that aren't polar, each in its smallest cell, at chemical potentials midway between those of the film's equilibria with its two neighbouring solids. In rev-vdW-DF2's tests of this slab with Cl, CO and an adatom, a finer k-mesh than the energies' moved an energy of adsorption by up to 0.02 eV (1.5%), a wider cell (where the site was the same) by 0.02 eV (1.3%), and more held layers by 0.03 eV (2.0%), where the percentages are of those energies' mean size. The solid MoSi2 of a cycle's reactions is the usual form, against which this one's static energy is +0.028 eV an atom in rev-vdW-DF2. The film is taken to be this form of the crystal, though it may grow in another, or be amorphous.", "method": "Plane-wave PAW DFT in our DFT code. rev-vdW-DF2 made the structures and vibrations, from starts that learned potentials proposed, and r²SCAN+rVV10, optB88-vdW and RPBE are single points on those structures. optB88-vdW is close kin to rev-vdW-DF2, so their agreement shows little, and RPBE has no dispersion, so it binds large fragments too weakly. A star marks what is adsorbed. Each fragment is alone in its cell on a clean face, where a film that grows is crowded and rough. Energies are electronic, with no zero-point energy unless they say so. The slab is Mo18Si42, with its lowest 27 atoms held, in a cell of 1.07 nm² by 20 Å, with a dipole correction. Its k-mesh is 2×2 shifted for structures and 3×3 for energies, which are extrapolated from a Gaussian smearing of 0.2 eV. Each energy had a search for lower electronic states. rev-vdW-DF2's also tested for a magnet, and the other methods have spin only where it found one. Wavenumbers are with the slab held still, so by the reduced mass the stretch of a bond to one of its atoms is too low, by up to about half where that atom is much the lighter. Reactants and products are each at their lowest found, and apart, from runs that aren't among those timed here. Atoms count as bonded within 1.22 times the sum of their covalent radii plus 0.1 Å, and hollows of different stacking aren't told apart.", "search": "The learned potential PET-MAD began 18 scans and 40 guesses with the bonds half made, and refined the lowest, which it also tried at 24 other places. Another learned potential climbed from 32 copies of the lowest tops. DFT tried 3 of the lowest paths, and a lower one may exist. Moves between sites and conformers are taken to be faster than the step. One calculator jumped between all these structures, which is the likely cause of any warning on its trajectory's energy.", "known_errors": ["Against 15 barriers of small molecules on Ru, Rh, Ir and NiAl, derived from measurements (three are those of functionals that match molecular beams, one of them RPBE), the mean absolute error was 0.41 eV (46% of the mean size) in rev-vdW-DF2, 0.50 (55%) in r²SCAN+rVV10, 0.35 (39%) in optB88-vdW and 0.16 (18%) in RPBE. On average rev-vdW-DF2 put the 7 from the gas 0.56 eV (77%) too low, the 5 splittings on the surface 0.29 eV (31%) too low and the 3 recombinations 0.28 eV (22%) too high. In rev-vdW-DF2, 29 differences between them of over 0.2 eV (0.87 on average) were 58% off, and 86% had the right sign. So rev-vdW-DF2 missed our pass mark (0.2 eV and 25%, with differences under 50% off and 85% right in sign). RPBE met it. Trends between faces are barely tested. No measured case had a halogen, a precursor or a large ligand, or was on Mo or a silicide.", "A random 162 steps were searched again on PET-MAD alone, about three times as hard and from another seed. In rev-vdW-DF2 its top was over 0.1 eV lower (about 14% of a typical barrier) in 24, and that much higher in 11. Only 10 of the lower ones were converged saddles that lead to the products, and those were at most 0.5 eV lower.", "As a test of the program alone, VASP made r²SCAN+rVV10 single points on the same structures for 1099 steps of smaller fragments without spin. Its barriers differed from our DFT code's by a mean 0.004 eV (0.6% of their mean size), and by at most 0.03."], "outcome": "The top is a saddle that was converged on DFT's forces, with a negative curvature along its mode. DFT relaxations from its two sides gave the structures before and after it. Those could stop at 0.05 eV/Å, so either may be a shelf and no true minimum.", "top_above_the_reactants_eV": {"rev-vdW-DF2": 0.08, "r²SCAN+rVV10": 0.15, "optB88-vdW": 0.06, "RPBE": 0.09, "range": "0.09 eV, of values near zero (0.09 eV without RPBE)"}, "reaction_energy_eV": {"rev-vdW-DF2": -2.39, "r²SCAN+rVV10": -2.42, "optB88-vdW": -2.45, "RPBE": -2.51, "range": "0.12 eV, 5% of their mean size (0.06 eV without RPBE)", "signs": "agree"}, "rates": {"about": "By transition-state theory, at kT/h over the highest in free energy of the top and the two sides, with no tunnelling, diffusion or count of equivalent paths. Where two fragments meet, a constant is per site, and is to be multiplied by both coverages. The adsorbate's atoms vibrate harmonically on a rigid slab, with imaginary modes and those under 50 cm⁻¹ raised to that, which understates the entropy of what is loosely bound.", "°C": [200, 300, 400], "forward": {"rev-vdW-DF2_zero_point_change_to_the_top_eV": -0.03, "rev-vdW-DF2_prefactor_over_the_top_at_300_°C_per_s": "8.8e+12", "log10_rate_constant_per_s": {"rev-vdW-DF2": [12.4, 12.5, 12.6], "r²SCAN+rVV10": [11.6, 11.9, 12.1], "optB88-vdW": [12.6, 12.7, 12.8], "RPBE": [12.3, 12.4, 12.5], "range": [1.0, 0.8, 0.7], "range_without_RPBE": [1.0, 0.8, 0.7]}}, "backward": {"rev-vdW-DF2_zero_point_change_to_the_top_eV": -0.04, "rev-vdW-DF2_prefactor_over_the_top_at_300_°C_per_s": "8.3e+12", "log10_rate_constant_per_s": {"rev-vdW-DF2": [-13.1, -8.5, -5.3], "r²SCAN+rVV10": [-14.2, -9.4, -6.1], "optB88-vdW": [-13.5, -8.8, -5.6], "RPBE": [-14.4, -9.6, -6.2], "range": [1.3, 1.1, 0.9], "range_without_RPBE": [1.1, 0.9, 0.8]}}}, "in_rev-vdW-DF2": {"apart": {"NO*": "N to 2 Si; O to 1 Mo and 1 Si", "N*": "N to 1 Mo and 2 Si", "O*": "O to 2 Si"}, "along_the_path": {"before": {"eV_against_the_top_on_the_structures_mesh": -0.08, "parting_N1–O2_Å": 1.54, "bonded": "N to 2 Si; O to 1 Mo and 1 Si"}, "top": {"eV_against_the_top_on_the_structures_mesh": 0.0, "parting_N1–O2_Å": 1.8, "bonded": "N to 2 Si; O to 1 Mo and 1 Si"}, "after": {"eV_against_the_top_on_the_structures_mesh": -1.9, "parting_N1–O2_Å": 3.21, "bonded": "N to 1 Mo and 3 Si; O to 1 Mo and 1 Si"}}, "at_the_top": {"bonds_to_the_slab_Å": {"N1–Si(s)": [1.8, 1.8], "O2–Si(s)": [1.7], "O2–Mo(s)": [2.26]}, "bader_charge_e": -2.49, "bader_charges_e": {"N1": -1.4, "O2": -1.09}, "work_function_eV": {"clean": 5.07, "with_it": 5.21}, "d_band_centre_of_the_bonded_atoms_when_clean_eV": -0.28, "largest_move_of_a_slab_atom_Å": 0.21, "wavenumbers_cm-1": "390i 288 313 500 533 598", "structure_Å": "N1 0.00 0.00 0.53; O2 -0.89 1.54 0.26; Si(s) 0.99 -0.04 -0.98; Si(s) -1.05 -1.39 0.05; Mo(s) 0.03 2.32 -1.66; Si(s) -2.30 1.03 -0.54"}}, "run_times": ["a search for a fragment's poses with the learned potential PET-MAD (62 atoms): 141 s on 16 vCPUs (AMD EPYC).", "a search for a step's saddles with the learned potential PET-MAD (62 atoms): 494 s on 16 vCPUs (AMD EPYC).", "rev-vdW-DF2 search for a saddle and its ends in our DFT code, with the learned potential PET-MAD choosing the steps, 2 runs (62 atoms): 40 to 839 s each on 16 vCPUs (AMD EPYC, Intel Xeon).", "rev-vdW-DF2 relaxation of a slab in our DFT code (60 atoms): 35 s on 16 vCPUs (Intel Xeon).", "rev-vdW-DF2 single point on a slab in our DFT code, with a search for lower electronic states, 3 runs (60 to 62 atoms): 14 to 332 s each on 16 vCPUs (AMD EPYC, Intel Xeon).", "r²SCAN+rVV10 single point on a slab in our DFT code, with a search for lower electronic states, 2 runs (60 to 62 atoms): 54 to 122 s each on 16 vCPUs (AMD EPYC, Intel Xeon).", "optB88-vdW single point on a slab in our DFT code, with a search for lower electronic states, 2 runs (60 to 62 atoms): 62 to 78 s each on 16 vCPUs (Intel Xeon).", "RPBE single point on a slab in our DFT code, with a search for lower electronic states, 2 runs (60 to 62 atoms): 12 to 16 s each on 16 vCPUs (AMD EPYC).", "searches for saddles and their ends with a learned potential, and not DFT (62 atoms): 17 s on one shared H100.", "rev-vdW-DF2 force constants of an adsorbate by finite differences in our DFT code (62 atoms): 102 s on 16 vCPUs (Intel Xeon)."]}